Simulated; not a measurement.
{"material": "amorphous Cu₆₇W₃₃", "nominal_atomic_percent": {"Cu": 67.0, "W": 33.0}, "how_its_cells_were_made": "The learned potential PET-MAD-S 1.6 cooled 6 melts of about 100 atoms (starting temperature 2000 to 2400 K) at 16 to 54 K/ps, with its pressure corrected to DFT's, to 45% of their starting temperature, and then to 300 K in a few ps. VASP, in r²SCAN at one k-point, without spin, then relaxed each glass's atoms and volume at 0 K. So fast a quench leaves more disorder than a real glass has, and the composition may really crystallise or unmix.", "caution": "Some of these results are doubtful; see the notes after them.", "cells": 6, "density": {"method": "The volume that VASP's r²SCAN gave after the learned potential's quench.", "known_error": "Against 31 measured amorphous metals it was 3% high on average, and its root-mean-square error in a change was 9%.", "g_per_cm3": 12.9}, "resistivity": {"method": "Calculated by the Kubo–Greenwood formula, in r²SCAN without spin, by our plane-wave PAW DFT code, at 500 eV on a shifted 3×3×3 mesh. The formula's delta function is broadened to a half-width of 0.1 eV at 1/e of its height. The cells' conductivities are averaged over the axes and then over the cells. The structure is VASP's relaxed one, with no thermal motion, so the temperature enters only by the Fermi function. Spin–orbit coupling, localisation beyond the cell, and a real sample's impurities, voids and surfaces are left out.", "known_error": "It narrowly missed our bar on 93 measured amorphous metals with under 40% of Mn, Fe and Co. It was about 10% low on average, and the root-mean-square error of the logarithm was 26% (32% among films), against 53% for one constant. By a split made afterwards, the 71 that are based on transition metals give 21% against 28%, with 83% of clearly different pairs in the right order, where our bar is 85%. All ten that measure over 300 µΩ cm came out at 0.4 to 0.7 of that. Only one of the 93 held nitrogen, and none was a boride or phosphide of an early transition metal.", "numerical_tests": "In tests on other cells, a 4×4×4 mesh moved seven resistivities by −2 to +7%. In PBEsol, 200 atoms moved three glasses' by about 1%, and raised a better conductor's by 19%. Our own sum on VASP's matrix elements agreed within 3% in three cells, in r²SCAN and PBEsol.", "cautions": ["Some of these results are doubtful; see the notes after them."], "at_300_k_microohm_cm": 134.0, "its_standard_error_over_the_cells": 3.0, "by_cell_microohm_cm": {"1": 140.0, "2": 135.0, "3": 123.0, "4": 140.0, "5": 134.0, "6": 135.0}, "at_other_broadenings_microohm_cm": {"0.05 eV": 144.0, "0.2 eV": 131.0, "0.4 eV": 130.0}, "notes_on_the_results": {"cautions": ["In cell 5, Bragg reflections are stronger than in most of our glasses, and such partial order can lower the resistivity.", "Among the checked alloys that were calculated at 100 to 200 µΩ cm, one constant did as well as this method (22%), so a small difference from another such alloy may not be real."]}}, "thermal_conductivity": {"method": "The electrons' part is from the same Kubo–Greenwood sums, in r²SCAN without spin, by our plane-wave PAW DFT code. The vibrations' part is by the harmonic theory of Allen and Feldman, in r²SCAN without spin, by our plane-wave PAW DFT code. That relaxed the atoms of cells 1 and 2 again, and found the force constants by perturbation theory, at 500 eV and Γ with the levels smeared by 0.2 eV. They were interpolated to 4×4×4 wavevectors, and the theory's delta function was given a standard deviation of 0.5 to 0.51 meV. The structure is frozen at every temperature. Anharmonicity and the long free paths of sound waves are left out.", "known_error": "It failed our check on 17 totals from laboratories, with a root-mean-square error of the logarithm of 44%, against 42% for a guess from one resistivity for all. Without one paper's three Fe–Sn films, whose values are indirect, those are 27 and 39%. By a split made afterwards, the seven non-magnetic ones, all bulk glasses of Zr or Pd, give 9 and 15%, but are too few to judge by. The electrons' part has the resistivity's error. In five non-magnetic glasses the vibrations' part was 0.4 to 0.8 of what the measured total leaves after the Wiedemann–Franz law. Only room temperature was compared.", "cautions": ["Some of these results are doubtful; see the notes after them."], "total_at_300_k_w_per_m_k": 6.11, "electrons_part_at_300_k_w_per_m_k": 5.42, "their_lorenz_number_v2_per_k2": 2.43e-08, "vibrations_part_at_300_k_w_per_m_k": 0.68, "total_by_temperature_w_per_m_k": {"100 K": 2.36, "150 K": 3.33, "200 K": 4.26, "250 K": 5.18, "300 K": 6.11, "400 K": 7.99, "500 K": 9.91, "600 K": 11.8}, "notes_on_the_results": {"cautions": ["In cell 1, some interpolated modes away from Γ are imaginary, and are left out."]}}, "thermopower": {"method": "The same Kubo–Greenwood sums, in r²SCAN without spin, by our plane-wave PAW DFT code.", "known_error": "It isn't converged in the mesh or the broadening, and halving or doubling that flipped its sign in about a third of 270 alloys. In three papers' nine glasses, eight of them based on Ca or Ga, its sign was right, and its root-mean-square error was 4 µV/K, against 6 for guessing zero. It didn't follow their changes with composition.", "at_300_k_microvolt_per_k": 3.9, "its_standard_error_over_the_cells": 1.0, "at_other_broadenings_microvolt_per_k": {"0.05 eV": 4.5, "0.2 eV": 1.8}}, "density_of_states": {"method": "Our sums over the same levels, in r²SCAN without spin, by our plane-wave PAW DFT code, each broadened by exp(−x²/s²) with s = 0.15 eV, and counting both spins.", "known_error": "It wasn't checked against measurements. A measured Sommerfeld coefficient is larger than the bare one, by the electrons' coupling to vibrations and spins.", "at_the_fermi_level_per_ev_and_atom": 0.49, "bare_sommerfeld_coefficient_mj_per_k2_and_mole_of_atoms": 1.2, "by_depth_below_the_fermi_level_per_ev_and_atom": {"0.5 eV": 0.59, "1 eV": 0.71, "1.5 eV": 0.98, "2 eV": 2.11, "2.5 eV": 2.46, "3 eV": 2.4, "3.5 eV": 2.4, "4 eV": 2.42, "4.5 eV": 1.42, "5 eV": 1.02, "5.5 eV": 0.81, "6 eV": 0.33, "6.5 eV": 0.2, "7 eV": 0.13, "7.5 eV": 0.17, "8 eV": 0.08}}, "thermodynamics": {"method": "Our harmonic sums over the modes of cells 1 and 2, in r²SCAN without spin, by our plane-wave PAW DFT code, at constant volume and with no part for electrons or spins.", "known_error": "They weren't checked against measurements. They leave out anharmonicity, expansion, the glass transition and the configurational entropy.", "heat_capacity_j_per_g_k": {"100 K": 0.16, "150 K": 0.198, "200 K": 0.215, "250 K": 0.224, "300 K": 0.229, "400 K": 0.234, "500 K": 0.237, "600 K": 0.238}, "vibrational_entropy_at_300_k_j_per_k_and_mole_of_atoms": 35.8, "zero_point_energy_mev_per_atom": 28.9}, "notes_on_the_results": {"caution": ["Some or all of this alloy's cells have partly unmixed, into domains about as wide as a cell. So the values can depend on the cell's size, and needn't be a uniform glass's."], "remarks": ["1 of the 6 melts showed Bragg peaks at first, and ended amorphous only when cooled again, faster."]}, "run_times": ["r²SCAN ground state and Kubo–Greenwood sums in our DFT code, 6 runs (99 to 101 atoms): 266 to 311 s each on 16 vCPUs (AMD EPYC).", "r²SCAN relaxation, perturbation theory and Allen–Feldman sums in our DFT code, 2 runs (99 to 101 atoms): 873 to 940 s each on 16 vCPUs (AMD EPYC)."]}